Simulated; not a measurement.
{"formula": "Rb2(SH)I", "space_group": "P2_1/m", "property": "Bader charges", "method": {"name": "r²SCAN+rVV10, with Bader's analysis of the density", "program": "our DFT code", "known_error": "In our tests on over 100 crystals, our DFT code's and VASP's mean charges of an element differed by 0.01 e in the median, and by about 0.3 e at most, in perchlorates, where our DFT code's match a calculation with all the electrons."}, "notes": ["A Bader charge is not an oxidation state: in a salt it's usually smaller, and in an alloy it also counts how the atoms share the space.", "Our own script averages the atoms' charges, and gives any maximum of the density on a bond between two like atoms of a non-metal or metalloid to those atoms.", "The values leave out spin–orbit coupling.", "The remaining notes are on the crystal's structure and ground state.", "The gap in r²SCAN+rVV10 is typically 20 to 30% too narrow, by our tests."], "values": {"mean_charges_e": {"Rb": 0.82, "H": -0.11, "S": -0.72, "I": -0.81}, "mean_basin_volumes_Å3": {"Rb": 30.2, "H": 8.2, "S": 41.2, "I": 61.4}}, "structure": {"cell": {"a": 7.11, "b": 5.168, "c": 9.529, "beta": 99.32}, "sites": [["Rb", "2e", 0.2141, 0.25, 0.3559], ["Rb", "2e", 0.2659, 0.25, 0.9039], ["H", "2e", 0.6348, 0.25, 0.7575], ["S", "2e", 0.7684, 0.25, 0.8751], ["I", "2e", 0.7171, 0.25, 0.3675]], "relaxed_in": "r²SCAN+rVV10", "starting_structure": "a calculated one from the Alexandria database"}, "ground_state": {"method": "r²SCAN+rVV10", "program": "our DFT code", "energy_above_hull_meV_per_atom": 13, "magnetic_order": "none"}, "run_times": {"this_property": ["Our DFT code, r²SCAN+rVV10 single point with Bader charges (10 atoms, 120 k-points): 12 s on 16 vCPUs (Intel Xeon)."]}}